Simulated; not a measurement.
{"formula": "ScMgCo", "space_group": "I4mm", "property": "electric field gradients and quadrupole couplings", "method": {"name": "r²SCAN", "program": "dft", "known_error": "In our tests on 74 crystals, none a known magnet or with a U, 83 quadrupole couplings lay typically 10% from the measured ones, but small ones can be far off, and in four salts with nearly degenerate d orbitals Fe's Mössbauer splittings were mostly 1.6 to 3 times too large."}, "notes": ["The gradients are for atoms at rest. Vzz is the tensor's principal value of largest size. A coupling is the size of eQVzz/h, for the isotope's tabulated quadrupole moment Q (Stone, IAEA, INDC(NDS)-0833, 2021).", "The gradients are those of the magnetic state, whose order, uneven filling of the orbitals or slight distortion can give a site a gradient or an asymmetry that the structure's symmetry forbids. Where it makes a site's atoms differ, the largest is given. An NQR line leaves out the hyperfine field of that order, which would split it.", "The remaining notes are on the crystal's structure and ground state.", "r²SCAN puts the magnetic metals Cr, Fe and Co too low in energy beside many of their compounds, so one that has been made can seem unstable, most of all where that element is among its competing phases.", "r²SCAN can give a metal moments that are too large, or that the real one lacks, and can choose the wrong order."], "caution": "Some of these results are doubtful; see the notes after them.", "structure": {"cell": {"a": 3.154, "c": 10.857}, "sites": [["Sc", "2a", 0, 0, 0], ["Mg", "2a", 0, 0, 0.2746], ["Co", "2a", 0, 0, 0.6301]], "relaxed_in": "r²SCAN", "starting_structure": "a calculated one from the Alexandria database"}, "values": {"sites": {"Sc": {"Vzz_1e21_V_per_m2": 1.5, "asymmetry": 0.0, "Vzz_axis": "along c", "isotope": "45Sc", "quadrupole_coupling_size_MHz": 8.0, "highest_NQR_line_MHz": 1.71}, "Mg": {"Vzz_1e21_V_per_m2": -0.26, "asymmetry": 0.0, "isotope": "25Mg", "quadrupole_coupling_size_MHz": 1.25, "highest_NQR_line_MHz": 0.374}, "Co": {"Vzz_1e21_V_per_m2": 1.93, "asymmetry": 0.0, "isotope": "59Co", "quadrupole_coupling_size_MHz": 19.6, "highest_NQR_line_MHz": 4.2}}}, "ground_state": {"method": "r²SCAN", "program": "dft", "energy_above_hull_meV_per_atom": 115, "magnetic_order": "ferromagnetic"}, "notes_on_the_results": {"notes": ["At Mg and Co, a coarser mesh of k-points may change the gradient by up to a quarter, or by 0.04 × 10²¹ V/m² where it is small."]}, "run_times": {"this_property": ["r²SCAN single point with electric field gradients, 2 runs (3 atoms, spin-polarised): 62 s (7,776 k-points) and 1.9 min (19,773 k-points) on 16 vCPUs (Intel Xeon)."]}}